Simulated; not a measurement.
{"formula": "ZrRuSn", "space_group": "P-62m", "property": "plasma frequency and Fermi velocity", "method": {"name": "r²SCAN", "program": "The DFT code and BoltzTraP2 26.3.1", "known_error": "In our tests on 28 metals, its plasma frequencies missed the measured ones by 13% in the median and were mostly too high, most of all in the magnets Fe and FeSn, at 1.7 and 2.6 times the measured."}, "notes": ["BoltzTraP2 interpolated the bands from 660 irreducible k-points. The sums over the Fermi surface are at 300 K, without spin–orbit coupling. The plasma frequency is Drude's, unscreened. All electrons are taken to have one mean free path λ, which isn't calculated. Correlations that make electrons heavier are left out."], "values": {"plasma_frequency_eV": 1.21, "rms_fermi_velocity_1e5_m_per_s": 1.95, "resistivity_times_mean_free_path_1e-16_ohm_m2": 87.7, "lowest_plasma_frequency_eV": 0.88, "highest_plasma_frequency_eV": 1.69, "resistivity_times_mean_free_path_along_best_axis_1e-16_ohm_m2": 57.5, "resistivity_times_mean_free_path_along_worst_axis_1e-16_ohm_m2": 119}, "structure": {"cell": {"a": 7.639, "c": 3.337}, "sites": [["Zr", "3f", 0.3891, 0, 0], ["Ru", "1a", 0, 0, 0], ["Ru", "2d", "1/3", "2/3", 0.5], ["Sn", "3g", 0.7195, 0, 0.5]], "relaxed_in": "r²SCAN", "starting_structure": "a calculated one from the Alexandria database"}, "ground_state": {"method": "r²SCAN", "program": "dft", "energy_above_hull_meV_per_atom": 42, "magnetic_order": "none"}, "notes_on_the_results": {"notes": ["The plasma frequency is 0.88 eV in the ab plane and 1.69 along c, with a root mean square of 1.21. On their own k-mesh, these sums have 0.28 states per eV and atom at the Fermi level.", "The resistivity times λ is 119 × 10⁻¹⁶ Ω m² in the ab plane and 57.5 along c, with a harmonic mean of 87.7."]}, "run_times": {"this_property": ["r²SCAN single point with band energies (9 atoms, 300 k-points, bands at 56 k-points): 21 s on 4 vCPUs (AMD EPYC).", "r²SCAN single point with band energies, 6 runs (9 atoms, 300 k-points): from 13 s (bands at 132 k-points) to 31 s (bands at 320 k-points) on 16 vCPUs (AMD EPYC), summing to 2.2 min.", "BoltzTraP2, band interpolation and Boltzmann transport, 4 runs (9 atoms, 4 bands): from 2 s (56 irreducible k-points) to 5 s (660 irreducible k-points) on 4 vCPUs (AMD EPYC), summing to 12 s.", "Together these used 37 vCPU-minutes."]}}